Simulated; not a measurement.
{"formula": "CaAgAuGa2", "space_group": "Imm2", "property": "Mössbauer parameters", "of": {"nucleus": "197Au"}, "method": {"name": "r²SCAN", "program": "dft", "known_error": "Those of linear gold(I) were 11 to 38% too small, and those of square-planar gold(III) up to 1.9 mm/s off, most of all where the measured one is near zero."}, "notes": ["Spin–orbit coupling is left out, which can move the gradients at and beside Au. In our tests it moved some heavy elements' by next to nothing, and Bi's in Bi₂Se₃ by over half.", "The line was fitted to shifts from −1.47 to +2.45 mm/s, so one outside that range may be further off."], "structure": {"cell": {"a": 4.209, "b": 4.337, "c": 11.246}, "sites": [["Ca", "2a", 0, 0, 0], ["Ag", "2b", 0, 0.5, 0.2624], ["Au", "2a", 0, 0, 0.6018], ["Ga", "2a", 0, 0, 0.3806], ["Ga", "2b", 0, 0.5, 0.7423]], "relaxed_in": "r²SCAN", "starting_structure": "a calculated one from the Alexandria database"}, "values": {"sites": {"Au": {"isomer_shift_mm_per_s": null, "quadrupole_splitting_mm_per_s": 1.86, "Vzz_1e21_V_per_m2": 16.6, "asymmetry": 0.59, "Vzz_axis": "along a"}}}, "ground_state": {"method": "r²SCAN", "program": "dft", "energy_above_hull_meV_per_atom": 63, "magnetic_order": "none"}, "notes_on_the_results": {"notes": ["The parameters are for atoms at rest. Velocities are for the γ ray of 77.3 keV. The splitting has the sign of eQVzz, for the ground level's tabulated quadrupole moment Q of +547 mb (Stone, IAEA, INDC(NDS)-0833, 2021).", "At Au the isomer shift comes out as +4.61 mm/s.", "By Löwdin's projections in the DFT code, Au's d orbitals hold 9.65 electrons, and dxy + dx²−y² − (dxz + dyz)/2 − dz² is −0.05, with z along the axis of Vzz. These counts move charge from anions to cations, so they compare only between sites with like neighbours, and to about 0.03 electron. A positive imbalance makes Vzz more positive, but uneven p orbitals, which aren't counted, often outweigh it.", "The isomer shift is against a source in Pt, from the density at the nucleus by a straight line that is fitted to the measured shifts of 12 sites. It misses those by nearly a fifth of their range, so the shift isn't given as a value."]}, "run_times": {"this_property": ["r²SCAN single point with electric field gradients (5 atoms, 3,840 k-points): 69 s on 4 vCPUs (Intel Xeon).", "r²SCAN single point with electric field gradients on a coarser k-mesh as a check (5 atoms, 1,920 k-points): 58 s on 4 vCPUs (Intel Xeon).", "r²SCAN single point (5 atoms, 864 k-points): 34 s on 4 vCPUs (AMD EPYC).", "Together these used 11 vCPU-minutes."]}}